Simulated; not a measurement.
{"formula": "LiNi2Sn", "space_group": "Fm-3m", "property": "phonon-limited electrical resistivity", "method": {"name": "Harmonic phonons and their coupling to the electrons by linear response in r²SCAN, without spin–orbit coupling, and then the Boltzmann equation, whose result our own script scales to the converged plasma energy", "program": "dft", "known_error": "In our tests it gave 0.35 to 1.6 times the measured resistivities of 37 compounds, and typically 0.85 times."}, "notes": ["The mesh of phonons stands for a supercell 17 Å wide. The electrons' smearing of 0.4 eV, with which the phonons were calculated, can hide a weak charge-density wave. For the sums over the Fermi surface, the phonons and their coupling were interpolated onto a much denser mesh.", "The wire is a square one along an edge of the cubic cell, whose walls scatter every electron diffusely. Wires in other directions may differ: in our two tests on cubic metals, they gave up to 7% more in NiAl, and about twice as much in ReO₃.", "Spin fluctuations are left out, and if they are strong here they would add to the resistivity.", "In our tests on 20 superconductors, λ in r²SCAN was typically 1.5 times the value inferred from experiment."], "structure": {"cell": {"a": 5.942}, "sites": [["Li", "4a", 0, 0, 0], ["Ni", "8c", 0.25, 0.25, 0.25], ["Sn", "4b", 0.5, 0.5, 0.5]], "relaxed_in": "r²SCAN", "starting_structure": "a measured one from the Crystallography Open Database"}, "values": {"resistivity_300K_microohm_cm": 9.3, "resistivity_rise_300K_percent_per_K": 0.35, "resistivity_77K_microohm_cm": 1.8, "resistivity_of_8nm_wire_along_best_of_three_axes_300K_microohm_cm": 21, "current_weighted_mean_free_path_300K_nm": 11, "drude_lifetime_300K_fs": 12, "electronic_thermal_conductivity_by_wiedemann_franz_300K_W_per_m_K": 79, "plasma_energy_eV": 6.5, "root_mean_square_fermi_speed_1e6_m_per_s": 0.61, "states_of_both_spins_at_fermi_level_per_eV_per_atom": 0.57, "electron_phonon_coupling_lambda": 0.36, "transport_electron_phonon_coupling": 0.39, "phonon_energy_below_which_half_of_the_transport_coupling_lies_meV": 9.6, "phonon_energy_below_which_half_of_the_resistivity_at_77K_lies_meV": 7.5}, "ground_state": {"method": "r²SCAN", "program": "dft", "energy_above_hull_meV_per_atom": 20, "magnetic_order": "none"}, "notes_on_the_results": {"notes": ["In μΩ cm, the resistivity is 1207 times the transport coupling, λ_tr, over the square of the plasma energy in eV, times 0.97 for how fully 300 K excites the phonons, and times 0.87 for the rest: the current favours the states that scatter least, and the bands change within kT of the Fermi level. The rise with temperature and the value at 77 K are by Ziman's formula, which at 77 K lay 10 to 80% above the full Boltzmann equation in our tests.", "The mean free path isn't scaled to the converged plasma energy, and its convergence with the mesh for the Fermi surface wasn't checked. With an eighth of the points on the mesh for the Fermi surface, the resistivity comes out 6% higher, and the wire's differs by 5%. That is usually mostly the coarser mesh's own error, and no error bar. The full mesh's density of states is within 3% of the converged one. There were 2 runs, in which the phonons' mesh, the k-points and the Fermi surface's mesh stood for supercells of the following widths. At 13, 38 and 101 Å, some phonons came out imaginary between the calculated wavevectors. The run at 17, 34 and 109 Å gave this result. Since another run had very soft or imaginary phonons, the crystal may be nearly unstable, and the result is rougher than usual. Plainly interpolated, some phonons would be imaginary, and only their correction on a finer mesh of k-points makes them real, so λ is rougher than usual."]}, "run_times": {"this_property": ["r²SCAN single point (4 atoms, 6×6×6 k-mesh): 4 s on 4 vCPUs (Intel Xeon).", "r²SCAN relaxation, 2 runs (4 atoms, 4 steps): 7 s (9×9×9 k-mesh) and 13 s (16×16×16 k-mesh) on 4 vCPUs (Intel Xeon).", "r²SCAN DFPT electron–phonon coupling with its ground state, Boltzmann resistivity and Eliashberg equations, completed despite an imaginary phonon (4 atoms, 9×9×9 k-mesh, 3×3×3 q-mesh, 24×24×24 fine k- and q-mesh): 3.9 min on 16 vCPUs (AMD EPYC).", "r²SCAN DFPT electron–phonon coupling with its ground state, Boltzmann resistivity and Eliashberg equations (4 atoms, 8×8×8 k-mesh, 4×4×4 q-mesh, 26×26×26 fine k- and q-mesh): 2.3 min on 16 vCPUs (AMD EPYC).", "Together these used 1.7 vCPU-hours."]}}